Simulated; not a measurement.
{"material": "β-Al₁.₂₅In₀.₂₅Ga₀.₅O₃/β-Al₀.₂₅In₀.₂₅Ga₁.₅O₃ on β-Al₁.₂₅In₀.₂₅Ga₀.₅O₃(001)", "family": "junctions of β-Ga₂O₃'s alloys", "design": {"substrate": "beta-Al1.25In0.25Ga0.5O3", "face": "001", "first": "beta-Al1.25In0.25Ga0.5O3", "second": "beta-Al0.25In0.25Ga1.5O3"}, "junction": "β-Al₁.₂₅In₀.₂₅Ga₀.₅O₃/β-Al₀.₂₅In₀.₂₅Ga₁.₅O₃ on β-Al₁.₂₅In₀.₂₅Ga₀.₅O₃(001)", "structure": "β-gallia", "substrate": "β-Al₁.₂₅In₀.₂₅Ga₀.₅O₃", "face": "(001)", "method": {"program": "dft", "version": "0.2.0 for most permittivities and relaxations of superlattices", "settings": "PAW at 520 eV. Each layer is relaxed in r²SCAN as a strained bulk crystal. Its band edges are those of a dielectric-dependent hybrid, which is PBE0 with its share of exact exchange set once to the inverse of the layer's electronic permittivity in r²SCAN. r²SCAN adds the shifts from a finer k-mesh and from spin–orbit coupling. The potentials at the atoms of an r²SCAN superlattice line up the two layers, whose middles are held while the interfaces relax, and the barriers are the mean of its two interfaces'."}, "check_against_measurements": {"summary": "The barrier for electrons was compared with 10 measured junctions of β-(Al,Ga)₂O₃ on β-Ga₂O₃ (Bhuiyan et al., 2020, 2021 and 2023; Wakabayashi et al., 2018), each a valence offset from photoemission plus measured gaps, with up to 52% Al, which was rounded to eighths. Its mean error was 0.07 eV in a value and 0.12 eV in a change between two junctions, but nine of the ten come from one laboratory and are uncertain by 0.15 to 0.2 eV, and four are on (100), which isn't offered here since its calculated value depends by up to 0.2 eV on where the alloy's cell is cut. The barrier for holes, on which the type of alignment rests, failed its check, and the face's effect, alloys with In or more Al, other substrates and the gaps are unchecked.", "properties": {"barrier for electrons": {"bar": "met", "least_change_taken_as_resolved": "0.2 eV"}}, "failed": {"barrier for holes": "an error in a change of 0.133 eV, against a bar of 0.06 and 0.125 for predicting no change"}}, "warnings": "An alloy is one small ordered cell, the interfaces are undoped, and the atoms don't vibrate. Whether a layer could be grown, or would relax its strain, separate or take another structure, is untested.", "definitions": "The barrier for electrons is the second layer's conduction edge less the first's, and that for holes is the first's valence edge less the second's. Of the four methods, the last is the result, and the only one that the check against measurements speaks of. The substrate only sets the lattice in the plane. Strain is positive under tension, against a lattice that in an alloy is interpolated linearly between calculated ones.", "barriers_from_the_first_layer_into_the_second_eV": {"r²SCAN": {"electrons": -0.631, "holes": 0.059}, "HSE06": {"electrons": -0.578, "holes": 0.027}, "dielectric-dependent hybrid": {"electrons": -0.692, "holes": -0.194}, "that hybrid with spin–orbit coupling": {"electrons": -0.692, "holes": -0.194}}, "calculated_alignment": "straddling (type I)", "layers": [{"material": "β-Al₁.₂₅In₀.₂₅Ga₀.₅O₃", "is_an_ordered_model_of_an_alloy": true, "strains_along_the_cell_vectors_in_the_plane_percent": [0.0, 0.0], "principal_strains_in_the_plane_percent": [0.0, 0.0], "strain_along_the_growth_percent": 0.24, "mean_bonds_A": {"In–O": 2.127, "Al–O": 1.951, "Al–O in tetrahedra": 1.783, "Ga–O in tetrahedra": 1.837}, "electronic_permittivity_r2scan": 3.31, "share_of_exact_exchange": 0.302, "orbitals_of_the_edges_r2scan": {"valence": {"O 2p": 0.978, "Al 3p": 0.013}, "conduction": {"O 2s": 0.277, "O 2p": 0.115, "In 5s": 0.178, "In 5p": 0.007, "Al 3s": 0.153, "Al 3p": 0.015, "Ga 4s": 0.251}}, "gap_eV": {"r²SCAN": 3.63, "HSE06": 4.727, "dielectric-dependent hybrid": 5.996, "that hybrid with spin–orbit coupling": 5.997}, "structure_before_relaxing_A": {"symbols": ["O", "O", "O", "O", "O", "O", "O", "O", "O", "O", "O", "O", "In", "Al", "Al", "Al", "Al", "Ga", "Al", "Ga"], "cell": [[12.157, 0.0, 0.0], [0.0, 3.005, 0.0], [-1.338045, 0.0, 5.584952]], "positions": [[1.85872, 0.0, 0.614345], [7.93722, 1.5025, 0.614345], [5.685994, 0.0, 1.435333], [11.764494, 1.5025, 1.435333], [9.469113, 0.0, 2.440624], [3.390613, 1.5025, 2.440624], [1.349842, 0.0, 3.144328], [7.428342, 1.5025, 3.144328], [5.132961, 0.0, 4.149619], [-0.945539, 1.5025, 4.149619], [8.960235, 0.0, 4.970607], [2.881735, 1.5025, 4.970607], [7.603474, 0.0, 1.753675], [1.524974, 1.5025, 1.753675], [3.215481, 0.0, 3.831277], [9.293981, 1.5025, 3.831277], [10.788571, 0.0, 1.144915], [4.710071, 1.5025, 1.144915], [0.030384, 0.0, 4.440037], [6.108884, 1.5025, 4.440037]]}, "structure_after_relaxing_A": {"symbols": ["O", "O", "O", "O", "O", "O", "O", "O", "O", "O", "O", "O", "In", "Al", "Al", "Al", "Al", "Ga", "Al", "Ga"], "cell": [[12.157, 0.0, 0.0], [0.0, 3.005, 0.0], [-1.33636, 0.0, 5.598608]], "positions": [[1.781895, 0.0, 0.632279], [8.02589, 1.5025, 0.440901], [5.528732, -0.0, 1.351155], [11.791018, 1.5025, 1.472352], [9.675815, -0.0, 2.553609], [3.253768, 1.5025, 2.416206], [1.29889, -0.0, 3.162443], [7.54991, 1.5025, 3.334275], [4.990582, 0.0, 4.053315], [-0.838173, 1.5025, 4.232874], [9.197922, 0.0, 5.073913], [2.820549, 1.5025, 4.861966], [7.615483, -0.0, 1.792158], [1.451341, 1.5025, 1.772795], [3.123302, 0.0, 3.749838], [9.462925, 1.5025, 3.955941], [10.890928, 0.0, 1.213238], [4.523482, 1.5025, 1.050458], [0.057184, 0.0, 4.491471], [6.00496, 1.5025, 4.37489]]}}, {"material": "β-Al₀.₂₅In₀.₂₅Ga₁.₅O₃", "is_an_ordered_model_of_an_alloy": true, "strains_along_the_cell_vectors_in_the_plane_percent": [-1.8, -2.12], "principal_strains_in_the_plane_percent": [-2.12, -1.8], "strain_along_the_growth_percent": 1.48, "mean_bonds_A": {"In–O": 2.127, "Al–O": 1.936, "Ga–O": 1.992, "Ga–O in tetrahedra": 1.839}, "electronic_permittivity_r2scan": 3.69, "share_of_exact_exchange": 0.271, "orbitals_of_the_edges_r2scan": {"valence": {"O 2p": 0.98, "Ga 4p": 0.007, "Ga 3d": 0.005}, "conduction": {"O 2s": 0.307, "O 2p": 0.038, "In 5s": 0.126, "Al 3s": 0.036, "Ga 4s": 0.472, "Ga 4p": 0.018}}, "gap_eV": {"r²SCAN": 3.058, "HSE06": 4.176, "dielectric-dependent hybrid": 5.11, "that hybrid with spin–orbit coupling": 5.111}, "structure_before_relaxing_A": {"symbols": ["O", "O", "O", "O", "O", "O", "O", "O", "O", "O", "O", "O", "In", "Al", "Ga", "Ga", "Ga", "Ga", "Ga", "Ga"], "cell": [[12.157, 0.0, 0.0], [0.0, 3.005, 0.0], [-1.364489, 0.0, 5.747993]], "positions": [[1.855811, 0.0, 0.632279], [7.934311, 1.5025, 0.632279], [5.679198, 0.0, 1.477234], [11.757698, 1.5025, 1.477234], [9.457557, 0.0, 2.511873], [3.379057, 1.5025, 2.511873], [1.334953, 0.0, 3.23612], [7.413453, 1.5025, 3.23612], [5.113312, 0.0, 4.270759], [-0.965188, 1.5025, 4.270759], [8.936699, 0.0, 5.115714], [2.858199, 1.5025, 5.115714], [7.59517, 0.0, 1.80487], [1.51667, 1.5025, 1.80487], [3.19734, 0.0, 3.943123], [9.27584, 1.5025, 3.943123], [10.78315, 0.0, 1.178339], [4.70465, 1.5025, 1.178339], [0.009361, 0.0, 4.569655], [6.087861, 1.5025, 4.569655]]}, "structure_after_relaxing_A": {"symbols": ["O", "O", "O", "O", "O", "O", "O", "O", "O", "O", "O", "O", "In", "Al", "Ga", "Ga", "Ga", "Ga", "Ga", "Ga"], "cell": [[12.157, 0.0, 0.0], [0.0, 3.005, 0.0], [-1.344028, 0.0, 5.76414]], "positions": [[1.877845, 0.0, 0.712054], [8.025243, 1.5025, 0.485559], [5.497767, 0.0, 1.35221], [11.857772, 1.5025, 1.498555], [9.606881, 0.0, 2.618334], [3.292916, 1.5025, 2.480469], [1.307931, 0.0, 3.181357], [7.464883, 1.5025, 3.374884], [5.05978, 0.0, 4.218656], [-0.852405, 1.5025, 4.368774], [9.065988, 0.0, 5.204709], [2.748544, 1.5025, 5.037975], [7.560189, 0.0, 1.836295], [1.491823, 1.5025, 1.845248], [3.166826, 0.0, 3.866243], [9.412751, 1.5025, 4.043229], [10.853577, 0.0, 1.227199], [4.495175, 1.5025, 1.0628], [0.141906, 0.0, 4.665285], [6.054331, 1.5025, 4.561565]]}}], "superlattice": {"thicknesses_A": {"β-Al₀.₂₅In₀.₂₅Ga₁.₅O₃": 14.4, "β-Al₁.₂₅In₀.₂₅Ga₀.₅O₃": 14.0}, "atoms_held": [1, 4, 7, 10, 13, 16, 19, 21, 23, 25, 26, 28, 31, 34, 37, 39, 41, 44, 46, 48, 51, 53, 54, 56, 58, 60, 63, 66, 69, 72, 75, 78, 80, 82, 85, 88, 91, 93, 95, 98], "structure_before_relaxing_A": {"symbols": ["O", "O", "O", "O", "O", "O", "O", "O", "O", "O", "O", "O", "O", "O", "O", "O", "O", "O", "O", "O", "O", "O", "O", "O", "O", "O", "O", "O", "O", "O", "In", "In", "In", "Al", "Al", "Al", "Ga", "Ga", "Ga", "Ga", "Ga", "Ga", "Ga", "Ga", "Ga", "Ga", "Ga", "Ga", "Ga", "Ga", "O", "O", "O", "O", "O", "O", "O", "O", "O", "O", "O", "O", "O", "O", "O", "O", "O", "O", "O", "O", "O", "O", "O", "O", "O", "O", "O", "O", "O", "O", "In", "In", "Al", "Al", "Al", "Al", "Al", "Al", "Al", "Al", "Al", "Al", "Ga", "Ga", "Al", "Al", "Al", "Ga", "Ga", "Ga"], "cell": [[12.157, 0.0, 0.0], [0.0, 3.005, 0.0], [5.45603, 0.0, 28.40687]], "positions": [[1.877845, 0.0, 0.712054], [12.690817, 0.0, 6.476194], [11.346789, 0.0, 12.240334], [8.025243, 1.5025, 0.485559], [6.681215, 1.5025, 6.249699], [5.337187, 1.5025, 12.013839], [5.497767, 0.0, 1.35221], [4.153739, 0.0, 7.11635], [2.809711, 0.0, 12.88049], [11.857772, 1.5025, 1.498555], [10.513744, 1.5025, 7.262695], [9.169716, 1.5025, 13.026835], [9.606881, 0.0, 2.618334], [8.262853, 0.0, 8.382474], [6.918825, 0.0, 14.146614], [3.292916, 1.5025, 2.480469], [1.948888, 1.5025, 8.244609], [12.76186, 1.5025, 14.008749], [1.307931, 0.0, 3.181357], [12.120903, 0.0, 8.945497], [7.464883, 1.5025, 3.374884], [6.120855, 1.5025, 9.139024], [5.05978, 0.0, 4.218656], [3.715752, 0.0, 9.982796], [11.304595, 1.5025, 4.368774], [9.960567, 1.5025, 10.132914], [9.065988, 0.0, 5.204709], [7.72196, 0.0, 10.968849], [2.748544, 1.5025, 5.037975], [13.561516, 1.5025, 10.802115], [7.560189, 0.0, 1.836295], [6.216161, 0.0, 7.600435], [4.872133, 0.0, 13.364575], [1.491823, 1.5025, 1.845248], [12.304795, 1.5025, 7.609388], [10.960767, 1.5025, 13.373528], [3.166826, 0.0, 3.866243], [13.979798, 0.0, 9.630383], [9.412751, 1.5025, 4.043229], [8.068723, 1.5025, 9.807369], [10.853577, 0.0, 1.227199], [9.509549, 0.0, 6.991339], [8.165521, 0.0, 12.755479], [4.495175, 1.5025, 1.0628], [3.151147, 1.5025, 6.82694], [13.964119, 1.5025, 12.59108], [12.298906, 0.0, 4.665285], [10.954878, 0.0, 10.429425], [6.054331, 1.5025, 4.561565], [4.710303, 1.5025, 10.325705], [9.910645, 0.0, 17.841933], [8.574285, 0.0, 23.440541], [3.99764, 1.5025, 17.650555], [14.81828, 1.5025, 23.249163], [13.657482, 0.0, 18.560809], [12.321122, 0.0, 24.159417], [7.762768, 1.5025, 18.682006], [6.426408, 1.5025, 24.280614], [5.647565, 0.0, 19.763263], [16.468205, 0.0, 25.361871], [11.382518, 1.5025, 19.62586], [10.046158, 1.5025, 25.224468], [10.764, 0.0, 14.773489], [9.42764, 0.0, 20.372097], [8.09128, 0.0, 25.970705], [4.85802, 1.5025, 14.945321], [15.67866, 1.5025, 20.543929], [14.3423, 1.5025, 26.142537], [14.455692, 0.0, 15.664361], [13.119332, 0.0, 21.262969], [11.782972, 0.0, 26.861577], [8.626937, 1.5025, 15.84392], [7.290577, 1.5025, 21.442528], [5.954217, 1.5025, 27.041136], [6.506032, 0.0, 16.684959], [5.169672, 0.0, 22.283567], [15.990312, 0.0, 27.882175], [12.285659, 1.5025, 16.473012], [10.949299, 1.5025, 22.07162], [9.612939, 1.5025, 27.670228], [15.744233, 0.0, 19.001812], [14.407873, 0.0, 24.60042], [9.580091, 1.5025, 18.982449], [8.243731, 1.5025, 24.581057], [12.588412, 0.0, 15.360884], [11.252052, 0.0, 20.959492], [9.915692, 0.0, 26.5581], [6.771035, 1.5025, 15.566987], [5.434675, 1.5025, 21.165595], [16.255315, 1.5025, 26.764203], [6.862678, 0.0, 18.422892], [5.526318, 0.0, 24.0215], [12.652232, 1.5025, 18.260112], [11.315872, 1.5025, 23.85872], [9.522294, 0.0, 16.102517], [8.185934, 0.0, 21.701125], [6.849574, 0.0, 27.299733], [3.31307, 1.5025, 15.985936], [14.13371, 1.5025, 21.584544], [12.79735, 1.5025, 27.183152]]}, "structure_after_relaxing_A": {"symbols": ["O", "O", "O", "O", "O", "O", "O", "O", "O", "O", "O", "O", "O", "O", "O", "O", "O", "O", "O", "O", "O", "O", "O", "O", "O", "O", "O", "O", "O", "O", "In", "In", "In", "Al", "Al", "Al", "Ga", "Ga", "Ga", "Ga", "Ga", "Ga", "Ga", "Ga", "Ga", "Ga", "Ga", "Ga", "Ga", "Ga", "O", "O", "O", "O", "O", "O", "O", "O", "O", "O", "O", "O", "O", "O", "O", "O", "O", "O", "O", "O", "O", "O", "O", "O", "O", "O", "O", "O", "O", "O", "In", "In", "Al", "Al", "Al", "Al", "Al", "Al", "Al", "Al", "Al", "Al", "Ga", "Ga", "Al", "Al", "Al", "Ga", "Ga", "Ga"], "cell": [[12.157, 0.0, 0.0], [0.0, 3.005, 0.0], [5.45603, 0.0, 28.40687]], "positions": [[1.823444, -0.0, 0.658645], [12.690817, 0.0, 6.476194], [11.338835, 0.0, 12.251981], [8.016932, 1.5025, 0.489007], [6.681215, 1.5025, 6.249699], [5.346553, 1.5025, 12.014142], [5.5038, 0.0, 1.3846], [4.153739, 0.0, 7.11635], [2.816845, 0.0, 12.881519], [11.845315, 1.5025, 1.531478], [10.513744, 1.5025, 7.262695], [9.170408, 1.5025, 13.027417], [9.604436, 0.0, 2.619852], [8.262853, 0.0, 8.382474], [6.936845, 0.0, 14.182777], [3.281011, 1.5025, 2.456371], [1.948888, 1.5025, 8.244609], [12.746578, 1.5025, 14.027877], [1.309141, -0.0, 3.177293], [12.120903, 0.0, 8.945497], [7.467856, 1.5025, 3.38266], [6.120855, 1.5025, 9.139024], [5.053776, 0.0, 4.222485], [3.715752, 0.0, 9.982796], [11.302346, 1.5025, 4.379826], [9.960567, 1.5025, 10.132914], [9.065988, 0.0, 5.204709], [7.721672, 0.0, 10.973795], [2.748544, 1.5025, 5.037975], [13.559652, 1.5025, 10.809963], [7.563868, 0.0, 1.844849], [6.216161, 0.0, 7.600435], [4.89294, 0.0, 13.366637], [1.485194, 1.5025, 1.819933], [12.304795, 1.5025, 7.609388], [10.958373, 1.5025, 13.381149], [3.15865, -0.0, 3.859128], [13.979798, 0.0, 9.630383], [9.41446, 1.5025, 4.04476], [8.068723, 1.5025, 9.807369], [10.854489, 0.0, 1.231056], [9.509549, 0.0, 6.991339], [8.158422, 0.0, 12.761066], [4.513144, 1.5025, 1.066311], [3.151147, 1.5025, 6.82694], [13.957491, 1.5025, 12.602376], [12.298906, 0.0, 4.665285], [10.955249, 0.0, 10.43237], [6.054331, 1.5025, 4.561565], [4.71077, 1.5025, 10.324852], [9.905372, -0.0, 17.830893], [8.574285, 0.0, 23.440541], [3.995767, 1.5025, 17.646574], [14.81828, 1.5025, 23.249163], [13.657482, 0.0, 18.560809], [12.318085, -0.0, 24.155455], [7.762768, 1.5025, 18.682006], [6.425842, 1.5025, 24.285805], [5.647565, 0.0, 19.763263], [16.468802, -0.0, 25.354399], [11.382518, 1.5025, 19.62586], [10.051824, 1.5025, 25.23032], [10.780359, -0.0, 14.763742], [9.42764, 0.0, 20.372097], [8.096245, 0.0, 25.981484], [4.83839, 1.5025, 14.916415], [15.67866, 1.5025, 20.543929], [14.336611, 1.5025, 26.14006], [14.46676, -0.0, 15.646464], [13.119332, 0.0, 21.262969], [11.797875, 0.0, 26.880488], [8.622884, 1.5025, 15.816314], [7.290577, 1.5025, 21.442528], [5.960787, 1.5025, 27.065157], [6.496312, -0.0, 16.68454], [5.169672, 0.0, 22.283567], [15.964573, -0.0, 27.831083], [12.298837, 1.5025, 16.469077], [10.949299, 1.5025, 22.07162], [9.624905, 1.5025, 27.679478], [15.744233, 0.0, 19.001812], [14.397199, 0.0, 24.602737], [9.580091, 1.5025, 18.982449], [8.245513, 1.5025, 24.591608], [12.605793, -0.0, 15.357067], [11.252052, 0.0, 20.959492], [9.927987, 0.0, 26.569326], [6.755585, 1.5025, 15.56147], [5.434675, 1.5025, 21.165595], [16.264564, 1.5025, 26.740231], [6.862128, 0.0, 18.423022], [5.526318, 0.0, 24.0215], [12.652539, 1.5025, 18.259125], [11.315872, 1.5025, 23.85872], [9.521766, -0.0, 16.08508], [8.185934, 0.0, 21.701125], [6.865042, 0.0, 27.329863], [3.314865, 1.5025, 15.980652], [14.13371, 1.5025, 21.584544], [12.813767, 1.5025, 27.217419]]}}, "run_times": ["r²SCAN relaxation of a strained layer in the DFT code, 2 runs (20 atoms): 47 to 67 s each on 16 vCPUs (AMD EPYC).", "r²SCAN bands and permittivity of a strained layer in the DFT code, 2 runs (20 atoms): 126 to 175 s each on 16 vCPUs (AMD EPYC, Intel Xeon).", "r²SCAN, HSE06, dielectric-dependent hybrid and spin–orbit levels of a strained layer in the DFT code, 2 runs (20 atoms): 120 to 163 s each on 16 vCPUs (AMD EPYC, Intel Xeon).", "r²SCAN relaxation of the superlattice (100 atoms): 100 s on 16 vCPUs (AMD EPYC)."]}